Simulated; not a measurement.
{"formula": "Tm2Te5", "space_group": "Cmcm", "property": "orbital make-up of the electronic states", "method": {"name": "r²SCAN+rVV10, with Löwdin's projections of the states", "program": "our DFT code", "known_error": "In our tests on 61 crystals, our DFT code and VASP agreed within 0.05 eV on a centre and 1 point on a share nine times in ten, but another choice of orbitals often changes a share by 10 to 60% of itself, and typically moves a centre by 0.1 eV, or by 0.3 for an early metal's d and 0.7 for a metal's p."}, "notes": ["Our DFT code projects the states on free atoms' orbitals, made orthogonal by Löwdin's method, and our own script averages over energy, so counts and shares are approximate.", "A shell's centre is the mean energy of the middle 80% of its filled states, over all its element's atoms, and its marks are the means around their 10% and 90% points. Its count includes its share of the bonds, so a formally empty shell has one too.", "Energies are from the Fermi level, and states are counted down to −17 eV. A shell may have gaps between its marks, so its centre is a mean and needn't be a level. Weight in a distant band can pull a mark far out, and the centre too.", "Densities of states are of both spins, and are converged to about 5%, except beside narrow peaks and in dips. Those at the Fermi level are averaged over about 0.1 eV, so beside a steep edge they take in its tail.", "The rest of the states lies in shells that aren't named, such as most elements' outer s, or in no orbital, as between the atoms. Most metals' empty p shells aren't projected on, so their neighbours' counts and shares take in part of that weight.", "The d shell of Tm is wide enough to take in part of the neighbours' states, so its weight in the filled states and at the Fermi level can be too high.", "These states are calculated without spin–orbit coupling, which would split Te 5p.", "The remaining notes are on the crystal's structure and ground state.", "Tm is calculated as trivalent, with its 4f electrons held in the core, so their moment and levels are left out. Its PAW file is pslibrary's, regenerated with an added f projector that was set by agreement with VASP.", "The ground state's values with spin–orbit coupling are our DFT code's without it, plus the changes that VASP finds in r²SCAN, since our DFT code can't add it with our PAW files that hold 4f electrons in the core."], "values": {"filled_shells": {"Tm 5d": {"electrons_per_atom": 2.0, "centre_eV": null, "lower_mark_eV": null, "upper_mark_eV": -1.3}, "Te 5s": {"electrons_per_atom": 1.8, "centre_eV": -11.51, "lower_mark_eV": -13.4, "upper_mark_eV": -7.5}, "Te 5p": {"electrons_per_atom": 4.3, "centre_eV": -3.18, "lower_mark_eV": -6.0, "upper_mark_eV": -1.1}}, "states_at_the_fermi_level_per_eV_per_atom": 0.16, "mean_states_per_eV_per_atom_in_ranges_from_the_fermi_level": {"−1.5 to 0 eV": 0.41, "−0.3 to 0 eV": 0.17, "0 to 0.3 eV": 0.16, "0 to 1.5 eV": 0.2}, "shares_at_the_fermi_level_percent": {"Te 5p": 82, "Tm 5d": 7, "Te 5s": 6, "the rest": 4}, "states_at_the_fermi_level_per_eV_per_atom_of_its_element": {"Tm 5d": 0.038, "Te 5s": 0.014, "Te 5p": 0.18}}, "structure": {"cell": {"a": 4.338, "b": 42.94, "c": 4.315}, "sites": [["Tm", "4c", 0, 0.0994, 0.25], ["Tm", "4c", 0, 0.3072, 0.25], ["Te", "4c", 0, 0.1733, 0.25], ["Te", "4c", 0, 0.3787, 0.25], ["Te", "4c", 0, 0.5434, 0.25], ["Te", "4c", 0, 0.7502, 0.25], ["Te", "4c", 0, 0.9567, 0.25]], "relaxed_in": "r²SCAN+rVV10", "starting_structure": "a calculated one from the Materials Project"}, "ground_state": {"method": "r²SCAN+rVV10", "program": "our DFT code", "energy_above_hull_meV_per_atom": 28, "magnetic_order_without_4f_moments": "none"}, "notes_on_the_results": {"notes": ["Part of Tm 5d lies far down, among the s bands, which pull its lower mark down to −10.6 eV, and can pull its centre too, which comes out at −3.54 eV, so neither is given as a value.", "Within 1.5 eV of the Fermi level the density of states, per eV and atom and averaged over about 0.1 eV, is highest (0.81) at the lower end of that range. Within 1.5 eV of the Fermi level it is lowest (0.16) at the Fermi level."]}, "run_times": {"this_property": ["Our DFT code, r²SCAN+rVV10 single point with density of states (14 atoms, 8×8×8 k-mesh, 15×15×15 k-mesh for the density of states): 2.7 min on 16 vCPUs (AMD EPYC)."]}}